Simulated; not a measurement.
{"formula": "Yb4As2O", "space_group": "I4/mmm", "property": "Bader charges", "method": {"name": "r²SCAN, with Bader's analysis of the density", "program": "our DFT code", "known_error": "In our tests on over 100 crystals, our DFT code's and VASP's mean charges of an element differed by 0.01 e in the median, and by about 0.3 e at most, in perchlorates, where our DFT code's match a calculation with all the electrons."}, "notes": ["A Bader charge is not an oxidation state: in a salt it's usually smaller, and in an alloy it also counts how the atoms share the space.", "Our own script averages the atoms' charges, and gives any maximum of the density on a bond between two like atoms of a non-metal or metalloid to those atoms.", "Electrons between the atoms, as in an electride, count as an atom's unless the density has a maximum there.", "The values leave out spin–orbit coupling.", "The remaining notes are on the crystal's structure and ground state.", "r²SCAN binds trivalent Yb too weakly, by about 0.6 eV for each Yb atom beyond its usual error, and divalent YbCl₂ by 0.4, in our tests against measurement."], "caution": "The crystal's structure or ground state is in some doubt; see the notes after the results.", "values": {"mean_charges_e": {"Yb": 1.37, "As": -2.0, "O": -1.48}, "mean_basin_volumes_Å3": {"Yb": 17.0, "As": 36.7, "O": 12.2}}, "structure": {"cell": {"a": 4.504, "c": 15.134}, "sites": [["Yb", "4c", 0, 0.5, 0], ["Yb", "4e", 0, 0, 0.1717], ["As", "4e", 0, 0, 0.3644], ["O", "2a", 0, 0, 0]], "relaxed_in": "r²SCAN", "starting_structure": "a calculated one from the Materials Project"}, "ground_state": {"method": "r²SCAN", "program": "our DFT code", "energy_above_hull_meV_per_atom": 22, "magnetic_order": "none"}, "notes_on_the_results": {"notes": ["The remaining notes are on the crystal's structure and ground state.", "r²SCAN puts ytterbium's filled 4f states too high, which often closes a gap. In that functional the crystal's electrons nearly fill whole bands, so the real one may well be a semiconductor.", "Spin–orbit coupling takes the ground state's density of states at the Fermi level from 0.14 to 1.02 per eV per atom. So large a change may come from a sharp peak, and is then unreliable."]}, "run_times": {"this_property": ["Our DFT code, r²SCAN single point with Bader charges (7 atoms, 576 k-points): 39 s on 4 vCPUs (AMD EPYC)."]}}